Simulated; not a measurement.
{"formula": "Lu2GeO5", "space_group": "P2_1/c", "property": "spin–orbit splittings at the band edges", "method": {"name": "r²SCAN with spin–orbit coupling", "program": "dft", "known_error": "In our tests on 11 semiconductors with no atom heavier than tellurium, r²SCAN's split-off energies were typically 5% under the measured ones (in Carrier and Wei, arXiv:cond-mat/0403409), while its gaps are usually too narrow, and its spin splittings have had only one test against measurement (Sakano et al., arXiv:1205.3005)."}, "notes": ["The bands, and so the gap, were made self-consistent with spin–orbit coupling, with no atom moved.", "The crystal has an inversion, which with time reversal keeps every level twofold, so no band's spins are split.", "r²SCAN puts lutetium's filled 4f level too high, so it may form the valence top here or mix into it, where a real crystal's doesn't.", "The remaining notes are on the crystal's structure and ground state.", "The gap in r²SCAN is typically 20 to 30% too narrow, by our tests."], "values": {"r²SCAN_gap_without_the_coupling_eV": 4.26, "r²SCAN_gap_with_the_coupling_eV": 4.1, "valence_top_at": "Γ", "conduction_bottom_at": "Γ", "valence_spin_splitting_meV": 0, "valence_spin_splitting_coefficient_α_eV_Å": 0, "conduction_spin_splitting_meV": 0, "conduction_spin_splitting_coefficient_α_eV_Å": 0}, "structure": {"cell": {"a": 9.167, "b": 6.793, "c": 6.652, "beta": 98.05}, "sites": [["Lu", "4e", 0.0324, 0.1193, 0.2262], ["Lu", "4e", 0.3478, 0.1433, 0.9744], ["Ge", "4e", 0.3002, 0.6039, -0.0203], ["O", "4e", 0.1073, 0.648, 0.969], ["O", "4e", 0.1049, 0.1196, 0.9115], ["O", "4e", 0.281, 0.0672, 0.2734], ["O", "4e", 0.3632, 0.0744, 0.6583], ["O", "4e", 0.404, 0.6835, 0.4853]], "relaxed_in": "r²SCAN", "starting_structure": "a calculated one from the Open Quantum Materials Database"}, "ground_state": {"method": "r²SCAN", "program": "dft", "energy_above_hull_meV_per_atom": 13, "magnetic_order": "none"}, "notes_on_the_results": {"notes": ["Without the coupling, neither edge is a threefold level that lies clear of the other bands, so no split-off energy is given."]}, "run_times": {"this_property": ["r²SCAN+SOC single point with band energies (32 atoms, 24 k-points, with a search for the band edges over many further k-points): 41 s on 16 vCPUs (AMD EPYC)."]}}